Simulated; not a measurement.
{"property": "binding energies and charge levels of a defect pair", "host": "zinc-blende GaP", "formula": "GaP", "space_group": "F-43m", "defect": "N on a site of P next to a vacancy of Ga", "symbol": "N_P–v_Ga", "method": "The defects' values and the gaps are calculated by DFT, and not measured. The main ones are the hybrid HSE06's, with r²SCAN's beside them where those were obtained. The program is the DFT code (and for some runs version 0.2.0), a plane-wave PAW code, at 420 eV, with one mean-value k-point in each supercell. In every functional the cell is held at r²SCAN's lattice, and the host's sites and the distances between them are r²SCAN's. At each charge r²SCAN relaxed many starts in the small cell (sites, bonds made or broken, spins and random moves), and the best of those in the main cell. HSE06 then relaxed the best few at the charges that might be stable, with further starts where a carrier might settle on one atom. In the main cell the lowest states' energies add r²SCAN's change from that k-point to a 2×2×2 mesh. Charged cells have Kumagai and Oba's correction (Phys. Rev. B 89, 195205), by our own code, with the static permittivity. Band edges are the perfect crystal's in the same functional, a hybrid's from a coarse mesh plus r²SCAN's change to a fine one, and they aren't shifted to the measured gap. As a check of the size, r²SCAN's lowest structures were relaxed again in the large cell. There is no spin–orbit coupling, dispersion term or vibrational energy. Each run's spin is collinear and fixed. Open shells with no net spin were tried only on dangling bonds in a covalent crystal, or where some moments had turned over by themselves. Holes on separate anions were mostly tried only with parallel spins, so their net spin is undecided.", "known_error": "Against 60 measured levels of pairs, most of them in Si and none a deep one in an oxide, this method's HSE06 missed by 0.09 eV on average and by at most 0.42, so close levels or spins may be in the wrong order, and 14 of the 60 came out metastable or at or beyond a band's edge. Against 18 measured binding energies HSE06 missed by 0.21 eV on average and by at most 0.74, nearly always binding too strongly. Other functionals' values weren't checked against measurements. Levels in wide-gap oxides and nitrides are probably less sure, since they move with the share of exact exchange. The large cell moved about 95% of r²SCAN's levels and bindings by 0.09 eV or less, though it tends to move a layered host's further. Searching 61 defects again, with three times the random moves, found a lower state in HSE06 for 5 of them, by 0.2 to 0.5 eV, and at 7 of 183 stable charges.", "definitions": "The two parts are nearest neighbours of their kinds of site, and an interstitial lies beside its partner or on an atom beside it. A binding energy is the separate parts' energy less the pair's, so it's positive where they attract. At a fixed charge the parts share it in the cheapest way that their counted states allow, which may leave a hole (h⁺) or an electron (e⁻) to the crystal. At a given Fermi level each has its own stable charge, and electrons come and go at that level. A neutral defect is the lowest of its neutral state and its charged ones with their carriers given to the crystal, at the band's edge or self-trapped. Each charge has the lowest sites, shape and spin that were found for it, so a level may join states on unlike sites. Levels are thermodynamic. Stable charges, structures and unlabelled values are HSE06's. A level at or just beyond an edge is of a localised state, and may lie inside the real gap, above all where HSE06's is too narrow. Another functional's values are for the same charges, from its own valence band, and may lie outside its own gap. They're left out where no such state was obtained in it, or its lowest isn't counted. A state isn't counted if a carrier has over 30% of its weight spread on the far half of the atoms, so shallow, hydrogen-like levels are missing, and such a donor or acceptor shows as charged across the gap. Nor is one in which the host breaks down at an extreme charge, by joining its anions with more holes than the parts bring or by further atoms leaving their sites, though most that have a milder charge's shape do count, as do most pairs with v_O at +2. Such states weren't searched in full. A state's energy is its cell's less the perfect cell's, with its electrons exchanged at the valence band's top and no reservoir for its atoms. Its nearest atoms are in Å from its middle. An atom's moment is the spin in its share of the cell, which can be a neighbour's dangling bond's. A small v is a vacancy.", "notes_with_values_in_HSE06_unless_they_name_another_method": ["Some of these results are doubtful; see the notes after them."], "band_gap_eV": {"HSE06": 2.24, "r2SCAN": 1.84}, "binding_energies": {"at_fixed_charge": [{"reaction": "N_P(0) + v_Ga(0) → N_P–v_Ga(0)", "binding_eV": {"HSE06": 0.05, "r2SCAN": 0.17, "r2SCAN_in_the_large_cell": 0.16}}, {"reaction": "N_P(0) + v_Ga(-1) → N_P–v_Ga(-1)", "binding_eV": {"HSE06": 0.45, "r2SCAN": 0.43, "r2SCAN_in_the_large_cell": 0.43}}, {"reaction": "N_P(0) + v_Ga(-2) → N_P–v_Ga(-2)", "binding_eV": {"HSE06": 0.44, "r2SCAN": 0.46, "r2SCAN_in_the_large_cell": 0.46}}, {"reaction": "N_P(0) + v_Ga(-3) → N_P–v_Ga(-3)", "binding_eV": {"HSE06": 0.51, "r2SCAN": 0.51, "r2SCAN_in_the_large_cell": 0.5}}], "by_fermi_level_in_HSE06": [{"fermi_level": "the valence band's top", "reaction": "N_P(0) + v_Ga(0) → N_P–v_Ga(0)", "binding_eV": {"HSE06": 0.05}}, {"fermi_level": "mid-gap", "reaction": "N_P(0) + v_Ga(-3) → N_P–v_Ga(-3)", "binding_eV": {"HSE06": 0.51}}, {"fermi_level": "the conduction band's bottom", "reaction": "N_P(0) + v_Ga(-3) → N_P–v_Ga(-3)", "binding_eV": {"HSE06": 0.51}}], "between_neutral_defects_in_HSE06": {"binding_eV": {"HSE06": 0.05}, "with_their_carriers_in_the_crystal": []}, "further_apart_in_r2SCAN": {"charge": -3, "about": "Some pairings beyond nearest neighbours, on the nearest pair's kinds of site, each relaxed once at its spin, with no search. A negative energy means that it's bound more strongly.", "pairings": [{"sites_apart_Å": 4.52, "energy_above_the_nearest_pair_eV": {"r2SCAN": 0.54}}]}}, "stable_charges_in_HSE06": [0, -1, -2, -3], "charge_transition_levels": [{"transition": "(0/-1)", "above_valence_band_eV": {"HSE06": 0.18, "r2SCAN": 0.1, "r2SCAN_in_the_large_cell": 0.09}, "below_conduction_band_in_HSE06_eV": 2.06}, {"transition": "(-1/-2)", "above_valence_band_eV": {"HSE06": 0.78, "r2SCAN": 0.58, "r2SCAN_in_the_large_cell": 0.59}, "below_conduction_band_in_HSE06_eV": 1.45}, {"transition": "(-2/-3)", "above_valence_band_eV": {"HSE06": 1.03, "r2SCAN": 0.85, "r2SCAN_in_the_large_cell": 0.86}, "below_conduction_band_in_HSE06_eV": 1.2}], "levels_at_or_just_beyond_an_edge_in_HSE06": [{"transition": "(+1/0)", "above_valence_band_eV": {"HSE06": -0.07}, "below_conduction_band_in_HSE06_eV": 2.31}], "parts_alone": {"N_P": {"stable_charges_in_HSE06": [0], "charge_transition_levels": [], "levels_at_or_just_beyond_an_edge_in_HSE06": [{"transition": "(0/-1)", "above_valence_band_eV": {"HSE06": 2.28, "r2SCAN": 1.89, "r2SCAN_in_the_large_cell": 1.89}, "below_conduction_band_in_HSE06_eV": -0.05}]}, "v_Ga": {"stable_charges_in_HSE06": [0, -1, -2, -3], "charge_transition_levels": [{"transition": "(0/-1)", "above_valence_band_eV": {"HSE06": 0.58, "r2SCAN": 0.36, "r2SCAN_in_the_large_cell": 0.35}, "below_conduction_band_in_HSE06_eV": 1.65}, {"transition": "(-1/-2)", "above_valence_band_eV": {"HSE06": 0.78, "r2SCAN": 0.61, "r2SCAN_in_the_large_cell": 0.62}, "below_conduction_band_in_HSE06_eV": 1.46}, {"transition": "(-2/-3)", "above_valence_band_eV": {"HSE06": 1.1, "r2SCAN": 0.89, "r2SCAN_in_the_large_cell": 0.9}, "below_conduction_band_in_HSE06_eV": 1.13}]}}, "states": [{"method": "HSE06, with r²SCAN's change to the finer mesh in its energy", "charge": 2, "stable_for_fermi_levels_eV": null, "net_spin_μB": 1, "structure": "One P lies between the sites, with 1 N at 1.62 Å, 4 Ga at 2.60 to 3.10 Å and 2 P at 3.31 to 3.32 Å. One N lies between the sites, with 1 P at 1.62 Å and 2 Ga at 2.04 to 2.05 Å. A 4-fold site of P is empty, 2.43 Å from the P and 1.11 Å from the N. A 4-fold site of P is empty, 1.48 Å from the P and 3.09 Å from the N. A 4-fold site of Ga is empty, 1.73 Å from the P and 2.34 Å from the N. Those two atoms are 1.62 Å apart. Its largest moments, in μB, are 0.37 on P and 0.30 on P.", "energy_eV": {"HSE06": 4162.252}, "of_which_Kumagai_Oba_correction_eV": 0.197}, {"method": "HSE06, with r²SCAN's change to the finer mesh in its energy", "charge": 1, "stable_for_fermi_levels_eV": null, "net_spin_μB": 0, "structure": "One N lies 0.58 Å from a 4-fold site of P, with 1 P at 1.68 Å and 2 Ga at 1.94 to 1.95 Å. One P lies between the sites, with 1 N at 1.68 Å, 2 Ga at 2.41 to 3.05 Å and 1 P at 2.44 Å. A 4-fold site of Ga is empty, 2.35 Å from the N and 1.40 Å from the P. A 4-fold site of P is empty, 4.02 Å from the N and 2.73 Å from the P. The two empty sites are 2.36 Å apart. Those two atoms are 1.68 Å apart.", "energy_eV": {"HSE06": 4162.056}, "of_which_Kumagai_Oba_correction_eV": -0.002}, {"method": "HSE06, with r²SCAN's change to the finer mesh in its energy", "charge": 0, "stable_for_fermi_levels_eV": [0.0, 0.18], "net_spin_μB": 3, "structure": "One N lies 0.54 Å from a 4-fold site of P, with 3 Ga at 1.98 Å. A 4-fold site of Ga is empty, 2.90 Å from the N. Its largest moments, in μB, are 0.71 on N, 0.58 on P, 0.43 on P and 0.43 on P.", "energy_eV": {"HSE06": 4161.983}, "of_which_Kumagai_Oba_correction_eV": 0, "nearest_atoms": ["N -0.84 -0.84 0.84", "Ga -1.78 0.63 1.79", "Ga 0.63 -1.79 1.79", "Ga -1.78 -1.79 -0.63", "P 2.15 2.14 0.40", "P 2.15 -0.40 -2.14", "P -0.47 2.21 -2.21"]}, {"method": "HSE06, with r²SCAN's change to the finer mesh in its energy", "charge": -1, "stable_for_fermi_levels_eV": [0.18, 0.78], "net_spin_μB": 2, "structure": "One N lies 0.41 Å from a 4-fold site of P, with 3 Ga at 1.90 Å. A 4-fold site of Ga is empty, 2.77 Å from the N. Its largest moments, in μB, are 0.47 on P, 0.46 on P and 0.46 on P.", "energy_eV": {"HSE06": 4162.164}, "of_which_Kumagai_Oba_correction_eV": 0.205, "nearest_atoms": ["N -0.80 0.80 -0.80", "Ga -1.77 -0.52 -1.77", "Ga 0.52 1.77 -1.77", "Ga -1.77 1.77 0.52", "P 2.12 0.44 2.12", "P 2.12 -2.12 -0.44", "P -0.45 -2.12 2.12"]}, {"method": "HSE06, with r²SCAN's change to the finer mesh in its energy", "charge": -2, "stable_for_fermi_levels_eV": [0.78, 1.03], "net_spin_μB": 1, "structure": "One N lies 0.43 Å from a 4-fold site of P, with 3 Ga at 1.90 Å. A 4-fold site of Ga is empty, 2.79 Å from the N. Its largest moments, in μB, are 0.39 on P and 0.28 on P.", "energy_eV": {"HSE06": 4162.949}, "of_which_Kumagai_Oba_correction_eV": 0.607, "nearest_atoms": ["N 0.80 -0.80 -0.80", "Ga 1.76 -1.75 0.54", "Ga -0.54 -1.75 -1.76", "Ga 1.75 0.54 -1.76", "P -2.04 2.03 -0.41", "P 0.40 2.02 2.13", "P -2.05 -0.42 2.15"]}, {"method": "HSE06, with r²SCAN's change to the finer mesh in its energy", "charge": -3, "stable_for_fermi_levels_eV": [1.03, 2.24], "net_spin_μB": 0, "structure": "One N lies 0.44 Å from a 4-fold site of P, with 3 Ga at 1.90 Å. A 4-fold site of Ga is empty, 2.80 Å from the N.", "energy_eV": {"HSE06": 4163.983}, "of_which_Kumagai_Oba_correction_eV": 1.206, "nearest_atoms": ["N -0.81 -0.81 0.81", "Ga -1.74 -1.74 -0.56", "Ga -1.74 0.56 1.74", "Ga 0.56 -1.74 1.74", "P -0.40 2.03 -2.03", "P 2.04 2.04 0.41", "P 2.04 -0.41 -2.04"]}], "search": {"charges_tried": [-5, -4, -3, -2, -1, 0, 1, 2, 3, 4, 5], "r2SCAN_relaxations_in_the_small_cell": 597, "r2SCAN_relaxations_in_the_main_cell": 122, "HSE06_relaxations": 14}, "host_crystal": {"lattice": "relaxed in r²SCAN", "primitive_cell_Å": ["2.7255 -2.7255 0.0000", "-2.7255 0.0000 -2.7255", "2.7255 2.7255 0.0000"], "atoms_Å": ["Ga 0.0000 0.0000 0.0000", "P 1.3628 -1.3628 -1.3627"], "static_permittivity_in_r2SCAN_xx_yy_zz": [11.4, 11.4, 11.4], "supercells": {"small": {"atoms": 64, "nearest_image_Å": 10.9}, "main": {"atoms": 216, "nearest_image_Å": 16.4, "matrix": [[-3, -6, -3], [-3, 0, 3], [-3, 0, -3]], "k_point": [0.23, -0.23, -0.25]}, "large": {"atoms": 512, "nearest_image_Å": 21.8}}}, "notes_on_the_results": {"notes_with_values_in_HSE06_unless_they_name_another_method": ["N_P–v_Ga(+1) is metastable: in r²SCAN the same atoms are 0.80 eV lower as another defect, which isn't counted and wasn't itself searched. There: One P lies 0.49 Å from a 4-fold site of Ga, with 1 N at 1.79 Å and 2 P at 2.35 Å. One N lies on a 4-fold site of P, with 1 P at 1.79 Å and 3 Ga at 2.07 to 2.20 Å. A 4-fold site of P is empty, 2.51 Å from the P and 3.86 Å from the N. Those two atoms are 1.78 Å apart.", "N_P–v_Ga(+1) has more of the host's atoms off their sites than at -3, so its further carriers may be held by the rearranged host as much as by the defect.", "In HSE06, for Fermi levels from 0.00 to 0.54 eV, the atoms of N_P–v_Ga are lowest at the charge +2, by up to 1.43 eV, with an atom on or near another's site. That is taken as another defect and isn't counted, so the charges that are given as stable there are only metastable. There: One N lies on a 4-fold site of P, with 1 P at 1.79 Å and 3 Ga at 2.09 to 2.19 Å. One P lies 0.46 Å from a 4-fold site of Ga, with 1 N at 1.79 Å and 2 P at 2.33 Å. A 4-fold site of P is empty, 3.83 Å from the N and 2.47 Å from the P. Those two atoms are 1.79 Å apart. Its largest moments, in μB, are 0.34 on Ga, 0.13 on Ga and 0.13 on Ga.", "In r²SCAN, at some Fermi levels, the atoms of N_P–v_Ga are lower as another defect of charge +3, which isn't counted. There: One P lies 0.44 Å from a 4-fold site of Ga, with 1 N at 1.79 Å and 2 P at 2.34 Å. One N lies on a 4-fold site of P, with 1 P at 1.79 Å and 3 Ga at 2.11 to 2.20 Å. A 4-fold site of P is empty, 2.46 Å from the P and 3.80 Å from the N. Those two atoms are 1.79 Å apart.", "N_P–v_Ga(+1) has a state in which atoms of the host have joined or left their sites, which isn't counted, whether the host or a guest holds the further holes. It would lie under the less positive charges for a Fermi level below 0.40 eV.", "v_Ga(0) has another spin within 0.1 eV, so its spin is undecided.", "In r²SCAN, at some Fermi levels, the atoms of v_Ga are lower as another defect of charge +3, which isn't counted. There: One P lies on a 4-fold site of Ga, with 3 P at 2.26 Å. A 4-fold site of P is empty, 2.29 Å from the P.", "v_Ga(+2) has a state in which atoms of the host have joined or left their sites to take the further holes, which isn't counted. It would lie under the less positive charges for a Fermi level below 0.35 eV.", "v_Ga(+3) has a state in which atoms of the host have joined or left their sites to take the further holes, which isn't counted. It would lie under the less positive charges for a Fermi level below 0.40 eV."]}, "run_times": ["search of many r²SCAN relaxations, four at a time, in the small cell, 15 runs (63 to 64 atoms): 812 to 2,407 s each on 16 vCPUs (AMD EPYC, Intel Xeon).", "r²SCAN relaxation, in the main cell, 123 runs: 4 to 23 s each on one H100.", "r²SCAN relaxation, in the main cell: 112 s on 16 vCPUs (AMD EPYC).", "HSE06 band edges, in the primitive cell (2 atoms): 6 s on 32 vCPUs (AMD EPYC).", "r²SCAN band edges, in the primitive cell, 2 runs (2 atoms): 5 to 24 s each on 32 vCPUs (AMD EPYC).", "HSE06 relaxation, in the main cell, 15 runs: 10 to 710 s each on one H100.", "r²SCAN single point, in the main cell on 2×2×2 k-points, 24 runs: 7 to 15 s each on one H100.", "r²SCAN single point, in the main cell, 9 runs: 4 to 6 s each on one H100.", "r²SCAN relaxation, in the large cell, 6 runs: 11 to 31 s each on one H100."]}